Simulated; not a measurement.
{"formula": "HfCu3Si2", "space_group": "C2/m", "property": "relaxed structure and formation energy", "method": {"name": "r²SCAN", "program": "dft", "known_error": "On alloys and other crystals with few anions or none in our tests, it missed measured formation enthalpies by 0.05 eV per atom and volumes by 1.5% on average. Its competing phases and elements may have used any of our builds. Put on one zero, their energies agreed within 0.13 meV per atom in nine of ten, but about one magnetic run in fifty ended in another state."}, "notes": ["A learned potential took the relaxation's first steps, and DFT finished it. No distortion of lower symmetry was looked for, except any that an order of spins or orbitals brings, so the crystal may be unstable against one.", "The values with spin–orbit coupling rest on a further run, with no atom moved. All the others leave it out.", "The hull is built from a list of measured and predicted phases of these elements, in the same method. Most of those were relaxed by a learned potential and then loosely by DFT, which in a few left the potential's cell as it was.", "In our tests the cohesive energies of 22 transition metals missed by 0.4 eV per atom on average, and a compound carries its elements' errors in proportion.", "The states at the Fermi level are averaged over about 0.1 eV.", "A label such as Cu1 counts that element's sites, in the structure's order.", "The formation energy is relative to hcp Hf, fcc Cu and diamond Si.", "Our list of phases has no other structure of this formula, so none was compared."], "structure": {"cell": {"a": 14.036, "b": 3.765, "c": 7.031, "beta": 116.9}, "sites": [["Hf", "4i", 0.1434, 0, 0.0634], ["Cu", "4i", 0.0431, 0, 0.3798], ["Cu", "4i", 0.3125, 0, 0.5384], ["Cu", "4i", 0.3949, 0, 0.2932], ["Si", "4i", 0.2021, 0, 0.7142], ["Si", "4i", 0.4805, 0, 0.827]], "relaxed_in": "r²SCAN", "before_relaxation": {"source": "a calculated one from the Alexandria database", "space_group": "C2/m", "cell": {"a": 14.197, "b": 3.798, "c": 7.072, "beta": 117.03}, "sites": [["Hf", "4i", 0.1426, 0, 0.064], ["Cu", "4i", 0.0442, 0, 0.381], ["Cu", "4i", 0.3125, 0, 0.5387], ["Cu", "4i", 0.3926, 0, 0.2874], ["Si", "4i", 0.2038, 0, 0.7176], ["Si", "4i", 0.4807, 0, 0.8271]]}}, "values": {"formation_energy_eV_per_atom": -0.325, "energy_above_hull_meV_per_atom": 43, "cohesive_energy_eV_per_atom": 4.89, "band_gap_eV": 0.0, "states_at_fermi_level_per_eV_per_atom": 0.24, "unenhanced_sommerfeld_coefficient_mJ_per_K2_per_mol_of_atoms": 0.55, "density_g_per_cm3": 8.52, "volume_Å3_per_atom": 13.81, "magnetic_order": "none", "formation_energy_with_spin_orbit_eV_per_atom": -0.322, "band_gap_with_spin_orbit_eV": 0.0, "states_at_fermi_level_with_spin_orbit_per_eV_per_atom": 0.24, "dimensions_of_bonding": 3, "is_polar": false, "nearest_neighbours_Å": {"Si–Si": 2.24, "Cu–Si": 2.26, "Hf–Si": 2.76}, "neighbours": {"Hf": "7 Si at 2.76 to 2.92 Å and 8 Cu at 2.98 to 3.19 Å", "Cu1": "3 Si (2 at 2.31 and 1 at 2.40 Å), 7 Cu at 2.48 to 2.79 Å and 2 Hf at 3.03 and 3.13 Å", "Cu2": "4 Si (1 at 2.31, 1 at 2.38 and 2 at 2.53 Å), 5 Cu (2 at 2.46, 1 at 2.47 and 2 at 2.63 Å) and 3 Hf (1 at 3.10 and 2 at 3.19 Å)", "Cu3": "3 Si (1 at 2.26 and 2 at 2.31 Å), 6 Cu at 2.47 to 3.07 Å and 3 Hf (2 at 2.98 and 1 at 3.15 Å)", "Si1": "6 Cu at 2.31 to 2.53 Å and 3 Hf (2 at 2.76 and 1 at 2.92 Å)", "Si2": "1 Si at 2.24 Å, 4 Cu (1 at 2.26 and 3 at 2.31 Å) and 4 Hf (2 at 2.85 and 2 at 2.89 Å)"}, "shortest_distances_of_other_pairs_Å": {"Hf–Hf": 3.71}, "lowest_mixture_of_other_formulas": [{"formula": "HfCu4Si2", "space_group": "P4_2/mnm", "share_of_atoms": 0.729, "formation_energy_eV_per_atom": -0.333, "structure_is_from": "Alexandria"}, {"formula": "Hf3Cu4Si6", "space_group": "I4/mmm", "share_of_atoms": 0.271, "formation_energy_eV_per_atom": -0.461, "structure_is_by_analogy": true}], "energy_above_that_mixture_meV_per_atom": 43}, "notes_on_the_results": {"notes": ["No lower state came from starting with parallel or opposed spins.", "Its electrons could fill whole bands, but these overlap the next by at least 1.17 eV."]}, "run_times": {"relaxation_and_ground_state": ["The learned potential PET-MAD, first guess at the structure, which DFT may not use (12 atoms): 10 s on 4 vCPUs (AMD EPYC).", "r²SCAN single point, 4 runs (12 atoms): from 22 s (200 k-points, light settings) to 31 s (240 k-points, light settings) on 4 vCPUs (Intel Xeon), summing to 1.8 min.", "r²SCAN single point, 9 runs: from 12 s (12 atoms, 200 k-points, spin-polarised, light settings) to 58 s (24 atoms, 120 k-points, spin-polarised, light settings) on 16 vCPUs (Intel Xeon), summing to 4.8 min.", "r²SCAN relaxation, 2 runs (12 atoms, 5 steps): 15 s (240 k-points) and 67 s (540 k-points) on 16 vCPUs (Intel Xeon).", "r²SCAN single point with band energies (12 atoms, 288 k-points, bands at 372 k-points): 21 s on 16 vCPUs (Intel Xeon).", "r²SCAN single point with density of states (12 atoms, 135 k-points, 1,080-point k-mesh for the density of states): 16 s on 16 vCPUs (Intel Xeon).", "r²SCAN+SOC single point with density of states (12 atoms, 135 k-points, 1,080-point k-mesh for the density of states): 69 s on 16 vCPUs (Intel Xeon).", "Together these used 2.2 vCPU-hours."]}}